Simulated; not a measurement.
{"formula": "CaLa2Cu9", "space_group": "R-3m", "property": "Bader charges", "method": {"name": "r²SCAN, with Bader's analysis of the density", "program": "our DFT code", "known_error": "In our tests on over 100 crystals, our DFT code's and VASP's mean charges of an element differed by 0.01 e in the median, and by about 0.3 e at most, in perchlorates, where our DFT code's match a calculation with all the electrons."}, "notes": ["Sites are numbered by element in the order of the structure's list, and are given only where an element's atoms differ by 0.05 e or more.", "A Bader charge is not an oxidation state: in a salt it's usually smaller, and in an alloy it also counts how the atoms share the space.", "Our own script averages the atoms' charges, and gives any maximum of the density on a bond between two like atoms of a non-metal or metalloid to those atoms.", "Electrons between the atoms, as in an electride, count as an atom's unless the density has a maximum there."], "values": {"mean_charges_e": {"Ca": 1.4, "La": 1.12, "Cu": -0.41}, "charges_of_unlike_sites_e": {"Cu1": -0.6, "Cu2": -0.28, "Cu3": -0.42}, "mean_basin_volumes_Å3": {"Ca": 13.3, "La": 21.4, "Cu": 15.7}}, "structure": {"cell": {"a": 5.19, "c": 25.388}, "sites": [["Ca", "3a", 0, 0, 0], ["La", "6c", 0, 0, 0.1424], ["Cu", "3b", 0, 0, 0.5], ["Cu", "6c", 0, 0, 0.3315], ["Cu", "18h", 0.1635, 0.8365, 0.4118]], "relaxed_in": "r²SCAN", "starting_structure": "a calculated one from the Alexandria database"}, "ground_state": {"method": "r²SCAN", "program": "our DFT code", "energy_above_hull_meV_per_atom": 53, "magnetic_order": "none"}, "run_times": {"this_property": ["Our DFT code, r²SCAN single point with Bader charges (12 atoms, 500 k-points): 77 s on 4 vCPUs (Intel Xeon)."]}}